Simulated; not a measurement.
{"formula": "Pb2PtPuO6", "space_group": "C2/m", "property": "relaxed structure and formation energy", "method": {"name": "r²SCAN", "program": "dft", "known_error": "On compounds of Pa to Cm in our tests, with or without rVV10, it missed over 50 measured formation enthalpies by 0.07 to 0.08 eV per atom and 147 volumes by 2.2% on average."}, "notes": ["A learned potential took the relaxation's first steps, and DFT finished it. No distortion of lower symmetry was looked for, except any that an order of spins or orbitals brings, so the crystal may be unstable against one.", "The values with spin–orbit coupling rest on a further run, with no atom moved and the spins started along c. All the others leave it out. With Pa to Cm we haven't tested the coupling's effect on the formation energy against measurement, and it can differ much between functionals and between programs.", "The hull is built from a list of measured and predicted phases of these elements, in the same method. Most of those were relaxed by a learned potential and then loosely by DFT, which in a few left the potential's cell as it was.", "In our tests the cohesive energies of 22 transition metals missed by 0.4 eV per atom on average, and a compound carries its elements' errors in proportion.", "In our tests the cohesive energies of Th to Cm missed by up to 1 eV per atom.", "Without spin–orbit coupling, which lowers free atoms of Tl, Pb, Bi and Po, the cohesive energy is too high.", "The density takes Pu's mass number as 244.", "A label such as O1 counts that element's sites, in the structure's order.", "The formation energy is relative to fcc Pb, fcc Pt, distorted δ-Pu (not its usual form, antiferromagnetic in r²SCAN, unlike the real metal) and O₂ molecules.", "Our list of phases has no other structure of this formula, so none was compared.", "A partly filled 5f shell has several states in r²SCAN, and a calculation can end in one that is up to 0.1 eV per atom above the lowest, with another gap and another ranking of the magnetic orders.", "The moments on plutonium are the spins alone, without the orbital moment, which opposes the spin and is usually as large or larger. The real moments on plutonium, and their order, may be quite different, or they may vanish.", "Plutonium has no stable isotope, so this crystal is radioactive.", "Its gap is called direct or indirect in the zone of the magnetic cell, which is twice as large as the crystal's primitive cell and folds its bands. r²SCAN puts the filled 5f levels of plutonium too high and the empty ones too low, so the real gap may be much wider than r²SCAN's, as it was by 1.5 to 2 eV in our tests of three dioxides.", "r²SCAN can choose the wrong magnetic order, or give one to a crystal that really has none."], "values": {"formation_energy_eV_per_atom": -1.692, "energy_above_hull_meV_per_atom": 101, "cohesive_energy_eV_per_atom": 4.85, "band_gap_eV": 0.6, "gap_is_direct": false, "least_direct_gap_eV": 0.65, "density_g_per_cm3": 10.49, "volume_Å3_per_atom": 15.02, "magnetic_order": "antiferromagnetic", "kind_of_order_is_decided_in_this_method": true, "net_moment_μB_per_formula_unit": 0.0, "formation_energy_with_spin_orbit_eV_per_atom": -1.674, "band_gap_with_spin_orbit_eV": 0.52, "dimensions_of_bonding": 3, "is_polar": false, "nearest_neighbours_Å": {"Pu–O": 1.87, "Pt–O": 2.01, "Pb–O": 2.53}, "neighbours": {"Pb": "8 O (5 at 2.53 to 2.59 and 3 at 3.00 to 3.05 Å) and 1 Pt at 3.20 Å [2 more O at 3.61 Å]", "Pt": "4 O at 2.01 Å and 2 Pb at 3.20 Å [PtO₄ square, angles 85 to 95°]", "Pu": "6 O (2 at 1.87 and 4 at 2.21 Å, the nearest two 180° apart) [PuO₆ octahedron, uneven bonds, angles 85 to 95°]", "O1": "1 Pu at 1.87 Å and 4 Pb (1 at 2.56, 2 at 3.00 and 1 at 3.05 Å)", "O2": "1 Pt at 2.01 Å, 1 Pu at 2.21 Å and 2 Pb at 2.53 and 2.59 Å"}, "shortest_distances_of_other_pairs_Å": {"Pb–Pu": 3.49, "Pb–Pb": 3.7, "Pt–Pu": 3.83}, "lowest_mixture_of_other_formulas": [{"formula": "Pb4Pt4O13", "space_group": "F-43m", "share_of_atoms": 0.35, "formation_energy_eV_per_atom": -0.937, "structure_is_from": "our own calculations"}, {"formula": "PuO2", "space_group": "Fm-3m", "share_of_atoms": 0.3, "formation_energy_eV_per_atom": -3.581, "structure_is_from": "the Materials Project"}, {"formula": "PbO", "space_group": "P4/nmm", "share_of_atoms": 0.233, "formation_energy_eV_per_atom": -1.248, "structure_is_from": "the Materials Project"}, {"formula": "PbPt2O4", "space_group": "P-1", "share_of_atoms": 0.117, "formation_energy_eV_per_atom": -0.858, "structure_is_from": "the Materials Project"}], "energy_above_that_mixture_meV_per_atom": 101}, "structure": {"cell": {"a": 10.877, "b": 5.755, "c": 5.045, "beta": 107.93}, "sites": [["Pb", "4i", 0.2213, 0, 0.7035], ["Pt", "2a", 0, 0, 0], ["Pu", "2d", 0, 0.5, 0.5], ["O", "4i", 0.3389, 0, 0.2273], ["O", "8j", 0.086, 0.2353, 0.2939]], "relaxed_in": "r²SCAN", "before_relaxation": {"source": "a calculated one from the Alexandria database", "space_group": "C2/m", "cell": {"a": 11.065, "b": 5.789, "c": 5.096, "beta": 108.13}, "sites": [["Pb", "4i", 0.2229, 0, 0.7049], ["Pt", "2a", 0, 0, 0], ["Pu", "2d", 0, 0.5, 0.5], ["O", "4i", 0.3376, 0, 0.2253], ["O", "8j", 0.0841, 0.2355, 0.296]]}}, "notes_on_the_results": {"notes": ["Through its 8 O, Pb shares faces with 2 Pb and 1 Pu, edges with 2 Pb, 1 Pt and 2 Pu, and corners with 4 Pb, 2 Pt and 1 Pu. Through its 4 O, Pt shares edges with 2 Pb, and corners with 4 Pb and 4 Pu. Through its 6 O, Pu shares faces with 2 Pb, edges with 4 Pb, and corners with 2 Pb and 4 Pt.", "Spin–orbit coupling changes the gap by at most a third, and on average narrows the direct gaps by under a third of the least one, so the bands are taken not to be inverted by it."]}, "run_times": {"relaxation_and_ground_state": ["The learned potential PET-OMat, first guess at the structure, which DFT may not use (10 atoms): 9 s on 4 vCPUs (AMD EPYC).", "r²SCAN single point, 6 runs (10 atoms): from 14 s (84 k-points, light settings) to 48 s (96 k-points, spin-polarised, light settings) on 4 vCPUs (Intel Xeon), summing to 3.6 min.", "r²SCAN single point, 15 runs (spin-polarised): from 10 s (20 atoms, 48 k-points, light settings) to 2.0 min (20 atoms, 144 k-points) on 16 vCPUs, summing to 9.9 min.", "r²SCAN relaxation (10 atoms, 135 k-points, spin-polarised, 10 steps): 62 s on 16 vCPUs (Intel Xeon).", "r²SCAN single point with band energies, 4 runs (20 atoms, spin-polarised): from 40 s (48 k-points, bands at 12 k-points) to 2.0 min (144 k-points, bands at 143 k-points) on 16 vCPUs (Intel Xeon), summing to 5.3 min.", "r²SCAN+SOC single point with band energies, 2 runs (20 atoms, 48 k-points): 2.7 min (bands at 12 k-points) and 17 min (with a search for the band edges over many further k-points) on 16 vCPUs (Intel Xeon).", "Together these used 9.8 vCPU-hours."]}}